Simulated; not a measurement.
{"formula": "SrAg2Zn9", "space_group": "R-3m", "property": "optical response and colour of a metal", "method": {"name": "r²SCAN", "program": "dft", "known_error": "In our tests on 21 metals, its reflectance near 633 nm missed the measured one by 4 percentage points in the median, but by 19 to 28 in copper, TiN and AuAl₂, and in an earlier test by 38 in VN."}, "notes": ["The spectrum is that of independent particles, without local fields or spin–orbit coupling. The free electrons' damping isn't calculated, but taken as 0.1 eV. The transitions between bands are smeared by 0.1 eV, and their lifetimes, which would smooth peaks and dips, are left out.", "A reflectance is a flat surface's at normal incidence, and the colour is that of its mirror reflection in daylight. They and ε are means over polarisations. The film is free-standing and has that mean ε, and the sunlight is AM1.5G. The sphere is far smaller than the wavelength, and a value for a range is a mean over photon energy. The dip is the lowest clear local minimum from 390 to 750 nm, and its place is only rough.", "The lowest plasmon is taken as the first energy at which ε₁ rises through zero with an ε₂ under 2, or under 5 if that zero is sharp. The strongest peak of energy loss can lie far higher. Over 8 eV ε₁ often grazes zero, so the plasmon can be many eV wide, and another zero could have counted. Its energy hasn't been tested against measurement."], "values": {"unscreened_plasma_energy_of_free_electrons_eV": 3.91, "least_unscreened_plasma_energy_over_polarisations_eV": 3.49, "polarisation_of_plasmon_and_onset": "across c", "lowest_plasmon_eV": 11.36, "interband_onset_eV": null, "reflectance_percent": {"450 nm": 68, "550 nm": 65, "633 nm": 65, "650 nm": 64}, "permittivity_at_633_nm": {"ε1": -7.1, "ε2": 30}, "dip_in_reflectance": {"wavelength_nm": 670, "reflectance_percent": 64}, "interband_ε2": {"0.5 eV": 89, "0.75 eV": 73, "1 eV": 68, "1.25 eV": 45, "1.5 eV": 39, "2 eV": 30, "3 eV": 15, "5 eV": 3.3}, "plasmonic_quality_−ε1/ε2_at_633_nm": 0.24, "colour_CIELAB": {"L*": 85, "a*": 1, "b*": -2, "C*": 2}, "sunlight_absorbed_by_an_opaque_piece_percent": 32, "daylight_through_a_10_nm_film_percent": 14, "width_of_hyperbolic_range_eV": 0.0, "absorption_of_a_small_sphere_in_water_um2_per_um3": {"400 to 700 nm": 10, "700 to 1350 nm": 3.4}, "mean_interband_ε2_from_800_to_2500_nm": 62}, "structure": {"cell": {"a": 5.232, "c": 24.867}, "sites": [["Sr", "3a", 0, 0, 0], ["Ag", "6c", 0, 0, 0.1405], ["Zn", "3b", 0, 0, 0.5], ["Zn", "6c", 0, 0, 0.3335], ["Zn", "18h", 0.1635, 0.8365, 0.2456]], "relaxed_in": "r²SCAN", "starting_structure": "a calculated one from the Alexandria database"}, "ground_state": {"method": "r²SCAN", "program": "dft", "energy_above_hull_meV_per_atom": 76, "magnetic_order": "none"}, "notes_on_the_results": {"notes": ["The free electrons' plasma energy is 3.91 eV (4.1 across c and 3.5 along c). The plasmon is given for light polarised across c, where the crystal conducts best. That polarisation's ε₁ first rises through zero at 0.38 eV, but with an ε₂ of 92 that is too damped to count as a plasmon. The lowest zero that is sharp, or has little loss, is the plasmon at 11.36 eV.", "Up to 8 eV, the mean ε₂ of the transitions between bands has a local peak of 89 at 0.6 eV. For light polarised across c, the ε₂ of the transitions between bands is already over 1 at 0.3 eV, the lowest energy that is looked at, so no onset is given. A clear window, in which it stays under 1 just above the plasmon, is looked for only where the plasmon lies under 5 eV.", "At 633 nm, depending on the polarisation, it reflects 63% across c and 67% along c, a contrast of 4 points.", "The absorption of a small sphere of it in water has no strong, clear peak between 0.5 and 5 eV, but rises to 131 μm² per μm³ by 5 eV. The sphere's plasmon needs ε₁ near −3.5 and a small ε₂.", "From 0.67 eV to 1.42 eV, ε₁ is negative for one polarisation and positive for another, and that is the widest of several such stretches. But to count as hyperbolic it has to be larger in size than ε₂ in both, and no such range is 0.05 eV wide. Within that stretch it comes nearest at 1.28 eV, where ε is −22 + 41i across c and 14 + 53i along c."]}, "run_times": {"this_property": ["r²SCAN single point with independent-particle optics (12 atoms, 338 k-points, 169-point k-mesh for the optics, 143 bands, k·p interpolation between the k-points): 72 s on 4 vCPUs (AMD EPYC)."]}}